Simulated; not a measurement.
{"property": "formation energy and charge levels of a defect in a 2D semiconductor or insulator", "host": "monolayer SnS₂ (1T)", "formula": "SnS2", "defect": "Bi on a site of S", "symbol": "Bi_S", "series": ["Atoms on a site of S, in monolayer SnS₂, with what is put in changing", "Monolayers with Bi on the site of an anion, with the host changing"], "method": "Plane-wave PAW DFT in our DFT code, on a free-standing monolayer that repeats only in its plane, with no symmetry and no vibrations. r²SCAN+rVV10 made 75 rough relaxations in a cell of 36 sites at one k-point, from different sites, remade bonds, random moves and net spins, and from the lowest neutral shapes among 120 relaxations in the learned potential PET-MAD and in another. r²SCAN+rVV10 relaxed the lowest few at each charge in the main cell of 108 sites at Γ, and HSE06, which has no dispersion here, relaxed the lowest few of those, and each charge's shape at the next. r²SCAN+rVV10 also tried HSE06's lowest. rev-vdW-DF2 relaxed only r²SCAN+rVV10's lowest, or failing that HSE06's. Each of these three functionals has its own lattice, which is held. Forces were brought under 0.025 eV/Å. The charges from −2 to +2 were tried. The screened hybrid is a single point on HSE06's structure. It is r²SCAN with a share of exact exchange that follows the sheet's calculated screening, from 13% at short range to 100% at long range. Spin–orbit coupling is only in the values that name it, which are single points with any moment along the normal. Each listed charge's lowest state in the main cell was tested by our DFT code's search for lower electronic states. A charged cell is corrected to a lone defect by our own form of the dielectric-slab correction (after Komsa and others, Phys. Rev. X 4, 031044), with r²SCAN+rVV10's static polarisabilities and the far atoms' potentials.", "lab_check_and_known_error": "This kind missed its lab check for levels, sites and ionisation energies, and passed it for the type of doping. The levels were measured by tunnelling in Mo and W dichalcogenides on substrates, while these sheets are free, and are themselves uncertain by 0.1 to 0.35 eV. With spin–orbit shifts added, HSE06's one-electron levels missed 21 measured depths by 0.30 eV on average (14% of the gap, against a mark of 10%), mostly by being shallower, and ordered 87% of clearly different pairs rightly. Its charge transition levels missed 12 by 0.29 eV (15%), the screened hybrid's by 0.27 (14%), and both ordered only 55% rightly. HSE06 had the measured type of doping in 24 of 26 cases, and the site, shape or spin in 10 of 14, some of them measured on thicker crystals, and two hosts' ionisation energies missed by 3% on average. Before doubtful measurements were set aside those were 25 of 29, 10 of 15 and, for three hosts, 6%. No formation energy was checked against a measurement. In r²SCAN+rVV10, and mostly in Mo and W dichalcogenides, a cell about twice as large moved formation energies and levels by 0.02 eV on average (under 1% of the mean energy or gap), though a shallow carrier's can move by 0.2. In that functional VASP repeated 49 formation energies to 0.02 eV on average (0.7% of their mean size), and 99 levels to under 0.01 eV (0.3% of the gap). In 59 cases from across this kind, a search with three times the starts found an HSE06 state that was over 0.1 eV lower (4% of a typical gap) at 10 of 195 charges, by up to 0.85 eV, though at none in a Mo or W dichalcogenide.", "definitions": "A defect counts as named while its guests stay near their sites and no other atom leaves its own by most of a bond. Other defects of the same atoms, such as swaps, weren't searched in full. Charge transition levels are thermodynamic, between the lowest shapes and spins found at each charge, and include the weakly screened energy of charging a sheet in vacuum. Of the band gaps, only the screened hybrid's and G₀W₀'s have that energy too, so a level just beyond another method's edge (a negative depth) can be inside a free sheet's gap. The screened hybrid's depths can be a few tenths of an eV too large, as its gap is mostly wider than G₀W₀'s and lacks spin–orbit coupling. A substrate or a dielectric would narrow the gap, and make donors and acceptors shallower. A carrier spreads over the cell if its mean weight on the outer half of the atoms is over 60% of that on all. A charge that is only such a carrier isn't counted, and a method that doesn't hold a charge has no value for its levels. A defect that is positive at mid-gap acts as a donor, and one that is negative as an acceptor, while a neutral one may still be a deep trap. There two charges are given where a level lies within 0.1 eV, and a neutral defect's spread carrier counts as given up. The screening length is 2π times the in-plane polarisability. One-electron levels are Kohn–Sham eigenvalues above that method's valence band, aligned by the far atoms with no charge correction. They're among the ten bands on either side of the last filled one, less those that spread over the cell. Without spin or spin–orbit coupling each holds two electrons. HSE06's solid reservoirs have r²SCAN+rVV10's cells, which are scaled to its own minimum unless they hold layers, chains or molecules. In a limit that is rich in one of the host's elements, the monolayer sets the other's, and no further compound is considered. A method in which the monolayer is unstable against its elements has no such limits. Heights count from the bent sheet, and nearest atoms are in Å from the defect's middle, with z along the normal. Moments are Hirshfeld's. A small v is a vacancy.", "notes": ["At the charge -2, r²SCAN+rVV10 didn't hold a further electron at the defect.", "The charge +3 wasn't tried, and may be stable too.", "In HSE06 the charge +2 is stable over less than 0.15 eV, which is within the method's error."], "host_values": {"lattice_constants_Å": {"HSE06": [3.66], "r²SCAN+rVV10": [3.655], "rev-vdW-DF2": [3.683]}, "bonds_in_HSE06_Å": {"Sn–S": [2.56]}, "band_gap_eV": {"HSE06": 2.52, "screened hybrid": 3.58, "r²SCAN+rVV10": 1.95, "rev-vdW-DF2": 1.48, "r²SCAN+rVV10 with spin–orbit coupling": 1.96, "G₀W₀ from r²SCAN, on HSE06's structure": 3.38}, "valence_band_from_the_vacuum_eV": {"HSE06": -7.44, "screened hybrid": -8.03, "r²SCAN+rVV10": -7.11, "rev-vdW-DF2": -6.95, "r²SCAN+rVV10 with spin–orbit coupling": -7.11}, "static_screening_length_in_r²SCAN+rVV10_Å": 46.2, "carriers_trapped_by_the_perfect_sheet": {"about": "In the same cells and methods, the sheet with no defect was searched for a pair of holes or of electrons that traps itself, from joined atoms and broken bonds, and in HSE06 for a single carrier, from a few distortions. A positive depth means that they are lower trapped than in the band, and a negative one that the state is metastable. No barrier to trapping was calculated, and none of this was checked against a measurement.", "states": [{"carriers": "two holes", "structure_in_HSE06": "Of the host's atoms, these have drawn together: S–S from 3.66 to 2.11 Å. Of the host's atoms, these have drawn apart: S–Sn from 2.56 to 3.73 Å and S–Sn from 2.56 to 3.74 Å. The sheet bends by 0.2 Å across the cell.", "transition": "(+2/0)", "above_the_valence_band_eV": {"HSE06": 0.08, "screened hybrid": 0.51, "r²SCAN+rVV10": -0.37}}]}, "formation_energy_eV_per_formula_unit": {"HSE06": -1.36, "r²SCAN+rVV10": -1.38, "rev-vdW-DF2": -1.11}}, "formation_energy_when_neutral_eV": {"from solid Bi (R-3m) and α-S": {"HSE06": 2.35, "r²SCAN+rVV10": 2.39, "rev-vdW-DF2": 2.08}, "on the two limits": "They are lower bounds, since a guest's own compounds with the host's elements may form first, which can raise them by several eV.", "Sn-rich, with Bi from solid Bi (R-3m)": {"HSE06": 1.67, "r²SCAN+rVV10": 1.7, "rev-vdW-DF2": 1.53}, "S-rich, with Bi from solid Bi (R-3m)": {"HSE06": 2.35, "r²SCAN+rVV10": 2.39, "rev-vdW-DF2": 2.08}}, "charge_with_the_Fermi_level_at_mid_gap": {"HSE06": "+1", "screened hybrid": "+1", "r²SCAN+rVV10": "+1", "rev-vdW-DF2": "+1"}, "charges_stable_within_the_gap": {"HSE06": [2, 1, 0, -1], "screened hybrid": [2, 1, 0, -1]}, "charge_transition_levels": [{"transition": "(+2/+1)", "caution": "Some of these results are doubtful; see the notes after them.", "from_the_vacuum_eV": {"HSE06": -7.24, "screened hybrid": -7.25, "r²SCAN+rVV10": -7.22, "rev-vdW-DF2": -7.51, "r²SCAN+rVV10 with spin–orbit coupling": -7.02}, "above_the_valence_band_eV": {"HSE06": 0.2, "screened hybrid": 0.78, "r²SCAN+rVV10": -0.11, "rev-vdW-DF2": -0.57, "r²SCAN+rVV10 with spin–orbit coupling": 0.09}, "below_the_conduction_band_eV": {"HSE06": 2.33, "screened hybrid": 2.81, "r²SCAN+rVV10": 2.06, "rev-vdW-DF2": 2.05, "r²SCAN+rVV10 with spin–orbit coupling": 1.86}, "notes_on_the_results": {"caution": ["In HSE06 the perfect sheet's own level for trapped holes is deeper than this one or within 0.2 eV of it, so in this step the defect holds them little better, if at all. At the charge +2 the same atoms were 0.3 eV lower as another defect, in HSE06, which isn't counted."]}}, {"transition": "(+1/0)", "from_the_vacuum_eV": {"HSE06": -5.78, "screened hybrid": -6.01, "r²SCAN+rVV10": -5.97, "rev-vdW-DF2": -5.69, "r²SCAN+rVV10 with spin–orbit coupling": -6.22}, "above_the_valence_band_eV": {"HSE06": 1.66, "screened hybrid": 2.02, "r²SCAN+rVV10": 1.14, "rev-vdW-DF2": 1.26, "r²SCAN+rVV10 with spin–orbit coupling": 0.89}, "below_the_conduction_band_eV": {"HSE06": 0.86, "screened hybrid": 1.57, "r²SCAN+rVV10": 0.81, "rev-vdW-DF2": 0.23, "r²SCAN+rVV10 with spin–orbit coupling": 1.06}}, {"transition": "(0/-1)", "from_the_vacuum_eV": {"HSE06": -5.76, "screened hybrid": -5.8, "r²SCAN+rVV10": -5.71, "rev-vdW-DF2": -5.8, "r²SCAN+rVV10 with spin–orbit coupling": -5.62}, "above_the_valence_band_eV": {"HSE06": 1.68, "screened hybrid": 2.22, "r²SCAN+rVV10": 1.41, "rev-vdW-DF2": 1.14, "r²SCAN+rVV10 with spin–orbit coupling": 1.49}, "below_the_conduction_band_eV": {"HSE06": 0.84, "screened hybrid": 1.36, "r²SCAN+rVV10": 0.55, "rev-vdW-DF2": 0.34, "r²SCAN+rVV10 with spin–orbit coupling": 0.46}}], "agreement_of_the_methods": "HSE06, r²SCAN+rVV10 and rev-vdW-DF2 agree on the sign of the formation energy from the elements, and span 0.31 eV, or 13% of the largest. HSE06, screened hybrid, r²SCAN+rVV10 and rev-vdW-DF2 agree on its charge at mid-gap. From the vacuum, the 4 functionals' (+2/+1) levels span 0.29 eV, or 11% of HSE06's gap. From the vacuum, the 4 functionals' (+1/0) levels span 0.32 eV, or 13% of HSE06's gap. From the vacuum, the 4 functionals' (0/-1) levels span 0.09 eV, or 4% of HSE06's gap.", "states": [{"charge": 2, "method": "HSE06", "net_spin_μB": 1, "structure": "One Bi lies 1.12 Å outwards and 0.78 Å sideways from a site of S, with 1 S at 2.60 Å and 1 Sn at 3.01 Å. From it, that site's other neighbours are 2 Sn at 3.50 and 4.22 Å. Of the host's atoms, these have drawn apart: S–Sn from 2.56 to 3.42 Å. The sheet bends by 0.3 Å across the cell.", "largest_moments_μB": ["Bi 0.72", "S 0.06"], "Bader_charges_e": ["Bi +0.57"], "one_electron_levels_in_the_gap_eV": {"HSE06": ["0.20: up, filled, 51% on S, 35% on Bi, 14% on Sn", "0.77: up, filled, 51% on Bi, 39% on S, 10% on Sn", "0.40: down, filled, 54% on S, 29% on Bi, 17% on Sn", "2.18: down, empty, 44% on Bi, 38% on S, 19% on Sn"], "r²SCAN+rVV10 with spin–orbit coupling": ["0.01: filled", "0.11: filled", "0.80: filled", "1.46: empty", "1.82: empty"]}, "charge_correction_eV": 2.53, "nearest_atoms": ["Bi 0.07 0.38 2.55", "Sn -1.90 0.67 0.30", "S 1.47 2.35 1.58", "Sn -0.12 -2.71 -0.32", "Sn 1.88 0.78 -0.42", "S -2.03 2.93 1.66", "S -1.91 -1.36 -1.33", "S 1.68 -3.45 1.26", "S -0.18 1.75 -1.40", "S 3.50 -0.33 1.19", "S -1.80 -3.53 1.41", "S 1.67 -1.41 -1.61", "S -3.79 -0.44 1.63"]}, {"charge": 1, "method": "HSE06", "net_spin_μB": 0, "structure": "One Bi lies 0.55 Å beyond the sheet's outer plane of atoms, with 2 S at 2.57 and 2.65 Å and 1 Sn at 2.85 Å. A site of S is empty, and around it Sn–Sn is 3.68, 3.86 and 3.95 Å, against 3.66 Å in the perfect sheet. Of the host's atoms, these have drawn apart: S–Sn from 2.56 to 3.02 Å, S–Sn from 2.56 to 3.52 Å and S–Sn from 2.56 to 3.58 Å. The sheet bends by 0.3 Å across the cell.", "Bader_charges_e": ["Bi +0.83"], "one_electron_levels_in_the_gap_eV": {"HSE06": ["0.87: filled, 65% on S, 31% on Sn"], "r²SCAN+rVV10 with spin–orbit coupling": ["0.79 (×2): filled"]}, "charge_correction_eV": 0.67, "nearest_atoms": ["Bi -0.01 -0.84 1.85", "Sn -1.78 1.82 0.41", "S -2.03 -2.41 1.65", "S 2.08 -2.44 1.54", "Sn -0.08 -1.12 -0.98", "Sn 2.03 2.09 -0.60", "S 3.39 0.88 1.12", "S 1.91 3.91 1.23", "S 0.00 2.96 -1.56", "S -1.74 4.15 1.60", "S -3.87 0.69 1.63"], "next_states_found": [{"higher_by_eV": {"HSE06": 0.28}, "net_spin_μB": 0, "structure": "One Bi lies 0.79 Å outwards and 0.31 Å sideways from a site of S, with 1 S at 2.66 Å and 2 Sn at 2.92 and 3.10 Å. From it, that site's other neighbours are 1 Sn at 3.49 Å. Of the host's atoms, these have drawn apart: S–Sn from 2.56 to 3.63 Å. The sheet bends by 0.3 Å across the cell."}, {"higher_by_eV": {"HSE06": 0.67}, "net_spin_μB": 2, "structure": "One Bi lies 0.77 Å outwards from a site of S, with 3 Sn at 3.12, 3.15 and 3.20 Å."}]}, {"charge": 0, "method": "HSE06", "net_spin_μB": 1, "structure": "One Bi lies 0.70 Å outwards and 0.05 Å sideways from a site of S, with 3 Sn at 2.92 (×2) and 3.25 Å.", "largest_moments_μB": ["Bi 0.57", "Sn 0.08", "S 0.06", "S 0.06"], "Bader_charges_e": ["Bi +0.14"], "one_electron_levels_in_the_gap_eV": {"HSE06": ["0.28: up, filled, 47% on S, 39% on Bi, 14% on Sn", "0.77: up, filled, 56% on S, 28% on Bi, 16% on Sn", "0.87: up, filled, 45% on S, 42% on Bi, 13% on Sn", "0.47: down, filled, 48% on S, 36% on Bi, 15% on Sn", "0.88: down, filled, 56% on S, 26% on Bi, 18% on Sn", "2.02: down, empty, 43% on S, 36% on Bi, 21% on Sn"], "r²SCAN+rVV10 with spin–orbit coupling": ["0.05: filled", "0.75: filled", "0.83: filled", "0.99: filled", "1.45: empty"]}, "nearest_atoms": ["Bi 0.00 0.00 2.20", "Sn -0.04 -2.14 0.21", "Sn -1.87 1.03 0.20", "Sn 1.87 1.08 -0.22", "S -1.89 -1.09 -1.28", "S 1.76 -1.11 -1.44", "S -0.08 2.09 -1.45", "S 3.58 0.01 1.39", "S 1.80 3.10 1.39", "S -3.80 -0.04 1.62", "S -1.94 -3.28 1.62", "S -1.89 3.29 1.53", "S 1.91 -3.28 1.53"], "next_states_found": [{"higher_by_eV": {"HSE06": 0.14}, "net_spin_μB": 1, "structure": "One Bi lies 0.44 Å beyond the sheet's outer plane of atoms, with 2 S at 2.60 and 2.68 Å and 1 Sn at 2.84 Å. A site of S is empty, and around it Sn–Sn is 3.62, 3.71 and 3.75 Å, against 3.66 Å in the perfect sheet. Of the host's atoms, these have drawn apart: S–Sn from 2.56 to 3.02 Å, S–Sn from 2.56 to 3.56 Å and S–Sn from 2.56 to 3.59 Å. The sheet bends by 0.2 Å across the cell."}, {"higher_by_eV": {"HSE06": 0.4}, "net_spin_μB": 1, "structure": "One Bi lies 0.56 Å beyond the sheet's outer plane of atoms, with 2 S at 2.56 and 2.70 Å and 1 Sn at 2.85 Å. A site of S is empty, and around it Sn–Sn is 3.67, 3.85 and 3.92 Å, against 3.66 Å in the perfect sheet. Of the host's atoms, these have drawn apart: S–Sn from 2.56 to 3.50 Å and S–Sn from 2.56 to 3.53 Å. The sheet bends by 0.3 Å across the cell."}]}, {"charge": -1, "method": "HSE06", "net_spin_μB": 0, "structure": "One Bi lies 0.62 Å outwards from a site of S, with 3 Sn at 2.89 Å. The sheet bends by 0.2 Å across the cell.", "Bader_charges_e": ["Bi +0.06"], "one_electron_levels_in_the_gap_eV": {"HSE06": ["0.08: filled, 92% on S, 8% on Sn", "0.49: filled, 49% on S, 37% on Bi, 15% on Sn", "0.94 (×2): filled, 55% on S, 27% on Bi, 18% on Sn"], "r²SCAN+rVV10 with spin–orbit coupling": ["0.09 (×2): filled", "0.15 (×2): filled", "0.87 (×2): filled", "1.07 (×2): filled"]}, "charge_correction_eV": 0.57, "nearest_atoms": ["Bi 0.00 0.00 2.22", "Sn -1.82 1.05 0.24", "Sn 0.00 -2.10 0.23", "Sn 1.82 1.05 0.23", "S -1.85 -1.07 -1.29", "S 0.00 2.14 -1.29", "S 1.85 -1.07 -1.29", "S 1.94 -3.28 1.61", "S 1.87 3.32 1.61", "S -1.94 -3.28 1.61", "S -1.87 3.32 1.61", "S 3.81 -0.04 1.61", "S -3.82 -0.04 1.61"]}], "lowest_neutral_shapes_of_the_search": [{"method": "r²SCAN+rVV10, roughly, in the small cell", "above_the_lowest_eV": 0.0, "net_spin_μB": 1, "structure": "One Bi lies 0.65 Å outwards from a site of S, with 3 Sn at 2.92 (×2) and 3.19 Å."}, {"method": "r²SCAN+rVV10, roughly, in the small cell", "above_the_lowest_eV": 0.29, "net_spin_μB": 1, "structure": "One Bi lies 0.36 Å outwards and 1.34 Å sideways from a site of S, with 2 S at 2.69 and 2.78 Å and 2 Sn at 2.83 and 3.28 Å. From it, that site's other neighbours are 1 Sn at 3.59 Å. Of the host's atoms, these have drawn apart: S–Sn from 2.57 to 3.52 Å and S–Sn from 2.57 to 3.56 Å. The sheet bends by 0.2 Å across the cell."}, {"method": "r²SCAN+rVV10, roughly, in the small cell", "above_the_lowest_eV": 1.73, "net_spin_μB": 1, "structure": "One Sn lies 1.22 Å along the normal and 0.61 Å sideways from a site of Sn, with 4 S at 2.36 (×2), 2.40 and 2.49 Å. From it, that site's other neighbours are 1 S at 3.96 Å. One Bi lies 0.09 Å outwards and 0.80 Å sideways from a site of S, with 1 S at 2.71 Å and 2 Sn at 2.88 and 3.18 Å. Those two sites are 2.57 Å apart. The sheet bends by 0.3 Å across the cell."}], "run_times": ["r²SCAN+rVV10 single point in our DFT code (36 atoms): 12 s on 4 vCPUs (AMD EPYC).", "r²SCAN+rVV10 rough relaxations of the search, up to eight in turn, in our DFT code, 16 runs (36 atoms): 65 to 1,818 s each on 4 vCPUs (AMD EPYC, Intel Xeon).", "relaxations with a learned potential, and not DFT (36 atoms): 7 s on one shared H100.", "relaxations with the learned potential PET-MAD, and not DFT (36 atoms): 101 s on 16 vCPUs (AMD EPYC).", "r²SCAN+rVV10 single point in our DFT code, 6 runs (108 atoms): 27 to 140 s each on 16 vCPUs (AMD EPYC, Intel Xeon).", "r²SCAN+rVV10 relaxation in our DFT code, 9 runs (108 atoms): 75 to 1,652 s each on 16 vCPUs (AMD EPYC, Intel Xeon).", "HSE06 single point in our DFT code (108 atoms): 14 s on one H100.", "HSE06 relaxation in our DFT code, 13 runs (108 atoms): 12 to 38 s each on one H100.", "HSE06 search for a lower electronic state in our DFT code, 4 runs (108 atoms): 27 to 37 s each on one H100.", "r²SCAN+rVV10 search for a lower electronic state in our DFT code, 4 runs (108 atoms): 95 to 257 s each on 16 vCPUs (AMD EPYC, Intel Xeon).", "screened hybrid single point in our DFT code (108 atoms): 26 s on one H200.", "screened hybrid single point with a search for a lower electronic state in our DFT code, 4 runs (108 atoms): 36 to 81 s each on one H100.", "rev-vdW-DF2 single point in our DFT code (108 atoms): 23 s on 16 vCPUs (AMD EPYC).", "rev-vdW-DF2 relaxation with a search for a lower electronic state in our DFT code, 4 runs (108 atoms): 79 to 152 s each on 16 vCPUs (AMD EPYC, Intel Xeon).", "r²SCAN+rVV10 spin–orbit single point in our DFT code (108 atoms): 13 s on one H200.", "r²SCAN+rVV10 spin–orbit single point with a search for a lower electronic state in our DFT code, 4 runs (108 atoms): 15 to 26 s each on one H100."]}